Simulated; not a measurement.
{"formula": "GdBi2O4Br", "space_group": "P4/mmm", "property": "Mössbauer parameters", "of": {"nucleus": "155Gd"}, "method": {"name": "r²SCAN", "program": "dft", "known_error": "In our tests its isomer shifts missed 17 measured ones by 0.02 mm/s on average, of a range of 0.7."}, "notes": ["The parameters are for atoms at rest. Velocities are for the γ ray of 86.5 keV. The coupling is eQVzz, for the ground level's tabulated quadrupole moment Q of +1270 mb (Stone, IAEA, INDC(NDS)-0833, 2021).", "The isomer shift is against a source in SmPd₃, from the density at the nucleus by a straight line that is fitted to the measured shifts of 17 sites. Thirteen of those sites are in closely related silicides, and none is in an oxide. In our tests on three metals, Vzz was 0.4 to 1.6 times the measured one.", "Spin–orbit coupling is left out, which can move the gradients at and beside Gd and Bi. In our tests it moved some heavy elements' by next to nothing, and Bi's in Bi₂Se₃ by over half.", "The gradients are those of the magnetic state, whose order, uneven filling of the orbitals or slight distortion can give a site a gradient or an asymmetry that the structure's symmetry forbids.", "The remaining notes are on the crystal's structure and ground state.", "The gap in r²SCAN is typically 20 to 30% too narrow, by our tests.", "With spin–orbit coupling a gap in r²SCAN is usually too narrow, so it needn't be nearer the real one than the gap without.", "r²SCAN can choose the wrong magnetic order, or give one to a crystal that really has none."], "structure": {"cell": {"a": 3.904, "c": 9.291}, "sites": [["Gd", "1a", 0, 0, 0], ["Bi", "2h", 0.5, 0.5, 0.2694], ["O", "4i", 0, 0.5, 0.152], ["Br", "1b", 0, 0, 0.5]], "relaxed_in": "r²SCAN", "starting_structure": "a measured one from the Crystallography Open Database"}, "values": {"sites": {"Gd": {"isomer_shift_mm_per_s": 0.53, "quadrupole_coupling_mm_per_s": -2.77, "Vzz_1e21_V_per_m2": -6.28, "asymmetry": 0, "Vzz_axis": "along c"}}}, "ground_state": {"method": "r²SCAN", "program": "dft", "energy_above_hull_meV_per_atom": 0, "magnetic_order": "antiferromagnetic"}, "notes_on_the_results": {"notes": ["No hyperfine field is given, since in our tests at Eu and Gd its contact part was 3 to 8 times the whole measured field."]}, "run_times": {"this_property": ["r²SCAN single point with electric field gradients (16 atoms, 128 k-points, spin-polarised): 47 s on 4 vCPUs (AMD EPYC)."]}}